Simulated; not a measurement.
{"formula": "Fe2B2O5", "space_group": "P-1", "property": "surface energy and band edges", "of": {"face": "(1 0 -1)", "termination": "O, with Fe at 0.31 Å, B at 0.40 Å and O at 0.53 Å beneath it as cut"}, "method": {"name": "r²SCAN+U (U = 2.5 eV on Fe) on a slab", "program": "dft", "known_error": "Magnets with a gap are untested, and on ten faces of other crystals ionisation energies were on average 0.8 eV too low in r²SCAN and 0.4 eV off in HSE06, and up to 1.7 and 1.1 too low. No slab in those tests had a U."}, "notes": ["The slab was started in the crystal's magnetic order, and no other was tried at the face.", "The band edges are the crystal's own, and leave out the face's states in the gap.", "The moments are sizes, for each element's outermost atoms, however deep those lie. Each is within a sphere whose radius is about 0.4 of its atom's shortest bond, so a change in that bond at the face changes the value by that alone.", "The cut breaks 13.6 Fe–O (2.07 to 2.34 Å) bonds per nm², for the two new faces together.", "The slab is bare and stoichiometric. A learned potential (PET-OMat) chose its cut and starting positions, from which r²SCAN+U relaxed it, with its middle held. A reconstruction may have been missed.", "The remaining notes are on the crystal's structure and ground state.", "In our tests on oxides, the gap in r²SCAN with a U missed measured ones by 0.5 eV on average, and was about as often too wide as too narrow.", "r²SCAN+U can choose the wrong magnetic order, or give one to a crystal that really has none."], "caution": "Some of these results are doubtful; see the notes after them.", "structure": {"cell": {"a": 3.265, "b": 6.134, "c": 9.395, "alpha": 104.11, "beta": 90.67, "gamma": 91.83}, "sites": [["Fe", "2i", 0.2373, 0.3636, 0.101], ["Fe", "2i", 0.2652, 0.7908, 0.6373], ["B", "2i", 0.3038, 0.3204, 0.6454], ["B", "2i", 0.3349, 0.8748, 0.1692], ["O", "2i", 0.2139, 0.0866, 0.1792], ["O", "2i", 0.2355, 0.2728, 0.4994], ["O", "2i", 0.2556, 0.5255, 0.7387], ["O", "2i", 0.262, 0.6904, 0.0571], ["O", "2i", 0.4408, 0.1419, 0.7032]], "relaxed_in": "r²SCAN+U (U = 2.5 eV on Fe)", "starting_structure": "a calculated one from the Materials Project", "slab": {"atoms": 216, "thickness_A": 18.5, "surface_cell": {"a": 10.32, "b": 12.27, "gamma": 111.3}}}, "values": {"surface_energy_J_per_m2": 0.58, "ionisation_energy_eV": 4.92, "electron_affinity_eV": 2.05, "gap_at_face_eV": 2.56, "filled_surface_states_above_valence_top_eV": 0.12, "empty_surface_states_below_conduction_bottom_eV": 0.19, "tensile_surface_stress_averaged_over_directions_N_per_m": 0.4, "outer_atoms_move_out_from_slab_middle_A": {"O": -0.26}, "moment_within_spheres_of_topmost_atoms_μB": {"Fe": 3.3}, "their_moment_within_spheres_in_the_crystal_μB": {"Fe": 3.43}}, "ground_state": {"method": "r²SCAN+U", "program": "dft", "energy_above_hull_meV_per_atom": 8, "magnetic_order": "antiferromagnetic"}, "notes_on_the_results": {"notes": ["A calculation of the band edges in HSE06 failed.", "In the slab's middle, the orbitals that have a U started from the crystal's own filling. Near its faces they went on from a thinner slab's, which had started from that too. The free atoms were slightly shaken. Some or all of the outer Fe ions ended in another filling than the crystal's. The outer ions' other fillings weren't searched, and one may lie lower.", "Another cut of this face gives 0.58 J/m².", "The remaining notes are on the crystal's structure and ground state.", "The lowest calculated mixture of competing phases rests on the fitted energy of Fe, with which that metal's compounds are usually off by 0.1 eV for each of its atoms, and seldom by over 0.3. Alloys and other metal-rich compounds of Fe are left out in r²SCAN+U, and one of them might lower the mixture."]}, "run_times": {"this_property": ["The learned potential PET-OMat, first guess at the structure, which DFT may not use (36 atoms): 11 s on 4 vCPUs (Intel Xeon).", "The learned potential PET-OMat, screening and relaxations of candidate slabs, 5 runs: from 14 s (at most 96 atoms) to 9.9 min (at most 200 atoms, 8 faces) on 16 vCPUs, summing to 22 min.", "r²SCAN+U relaxation in a fixed cell, 10 runs (spin-polarised): from 80 s (36 atoms, 32 k-points, 6 steps) to 16 min (216 atoms, 4 k-points, cell with vacuum, 7 steps) on 16 vCPUs (AMD EPYC), summing to 81 min.", "r²SCAN+U relaxation in a fixed cell (216 atoms, 4 k-points, spin-polarised, cell with vacuum, 7 steps): 25 min on 32 vCPUs (Intel Xeon).", "r²SCAN+U single point, 15 runs (spin-polarised): from 15 s (36 atoms, 32 k-points) to 4.8 min (216 atoms, 4 k-points, cell with vacuum) on 16 vCPUs (AMD EPYC), summing to 30 min.", "r²SCAN+U single point with band energies, 5 runs (spin-polarised): from 10 s (36 atoms, 20 k-points, bands at 1 k-point) to 14 min (216 atoms, 4 k-points, bands at 14 k-points, cell with vacuum) on 16 vCPUs (AMD EPYC), summing to 45 min.", "HSE06 single point with band energies (36 atoms, 20 k-points, bands at 3 k-points, spin-polarised): 1.7 min on 16 vCPUs (Intel Xeon 6975P-C).", "HSE06 single point, with its SCF unconverged, 4 runs (144 atoms, 2 k-points, spin-polarised, cell with vacuum): 19 to 64 min each on 32 vCPUs, summing to 2.6 h.", "HSE06 single point, with its SCF unconverged (36 atoms, 8 k-points, spin-polarised, cell with vacuum): 3.4 min on 16 vCPUs (AMD EPYC).", "HSE06 single point, 2 runs (144 atoms, 2 k-points, spin-polarised, cell with vacuum): 4.2 to 8.0 h each on 32 vCPUs.", "HSE06 single point (36 atoms, 8 k-points, spin-polarised, cell with vacuum): 55 min on 16 vCPUs (AMD EPYC).", "Together these used 548 vCPU-hours.", "These runs were for 4 cuts of its faces together."]}}